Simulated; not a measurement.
{"reaction": "In(NMe2)2(OH) → In(NMe2)2 + OH", "what": "Loss of OH from bis(dimethylamido)(hydroxo)indium as a radical, in the gas", "ligands": {"NMe2": "dimethylamido", "OH": "hydroxo"}, "about": "Each species is calculated as one uncharged molecule in vacuum, in its lowest form found, whatever its form in a real solid, liquid or vapour. Molecules are chosen to fill series, and some have never been made.", "series": ["Loss of OH from M(NMe2)2(OH) as a radical, in the gas", "Loss of X from In(NMe2)2X as a radical, in the gas", "Loss of OH from In(OH)Z2 as a radical, in the gas", "Loss of OH from In(OH)ₙ(NMe2)₃₋ₙ as a radical, in the gas"], "method": {"program": "Our DFT code, in Gaussian basis sets, with all electrons and scalar relativity (X2C).", "structures": "Shapes, conformers and spins were searched with the learned potential OrbMol-v2. The lowest few of each spin were then relaxed in PBE0-D3(BJ), which also gave the harmonic vibrations. That used x2c-TZVPPall on C and H, and the energies' basis on other atoms.", "energies": "Single points on those structures, each with a search for lower electronic states, in x2c-TZVPPall (quadruple zeta from K on) with added diffuse functions, and with no counterpoise correction. Open shells are unrestricted, and so is a singlet where that lowers it. Each species has the spin that is lowest in ωB97M-V, which is the main method. ωB97M(2) is a double hybrid.", "CCSD(T)": "On restricted Hartree–Fock orbitals, in x2c-TZVPPall, plus MP2's change on going to x2c-QZVPPall with added diffuse functions. Hf to Hg instead have cc-pwCVTZ-PP and cc-pwCVQZ-PP, with core potentials. The valence is correlated, with any shells just under it, and the rest is frozen. It isn't extrapolated to a complete basis.", "ωB97M-V in PySCF": "A repeat in a second code, PySCF, on the same structures, in def2-TZVPPD, which has core potentials beyond Kr and otherwise no relativity.", "thermal_terms": "An ideal gas at 1 bar, of rigid rotors with PBE0-D3(BJ)'s unscaled harmonic vibrations. The entropy of modes under about 100 cm⁻¹ is damped by Grimme's formula. Only one conformer counts, so entropies and free energies of floppy molecules are rough. All the methods share these terms, and the spin–orbit shift.", "charges_and_bond_orders": "Intrinsic charges and spin populations come from our DFT code's own form of intrinsic atomic orbitals, and bond orders are Wiberg–Mayer indices in similar orbitals.", "spin_orbit_coupling": "Its shift is that of self-consistent two-component PBE0, in a triple-zeta basis with spin–orbit core potentials on heavy atoms. A light degenerate radical has its first-order lowering instead, and a free F, Cl or Br atom has its hydride's shift plus that lowering (an atom's from our DFT code's built-in PBE atom)."}, "check_against_measurements": "This reaction counts as unchecked, as the check had too few cases like it. On 36 measured main-group bond enthalpies (nearly all to H, halogens or alkyls, and none of them to Ga or In), ωB97M-V is off by a mean of 10 kJ/mol (3.1%), and passes the marks that were set beforehand.", "check_of_the_search": "Of 139 random reactions that were searched again, with 2.5 times the effort and other random starts, 0 of 263 species and 2 of 32 saddles came out over 4 kJ/mol lower. The largest fall in a barrier was 41 kJ/mol (13%). The reaction enthalpies moved by a mean of 0.1 kJ/mol (0.04%). That leaves out 1 whose repeat hadn't ended.", "doubts": ["Some of these results are doubtful; see the notes after them."], "products_less_reactants": {"enthalpy_at_298_K_kJ_per_mol": {"ωB97M-V": 362.4, "PBE0-D3(BJ)": 337.0, "r²SCAN-D4": 323.6, "ωB97M(2)": 365.8, "CCSD(T)": 359.5, "ωB97M-V in PySCF": 360.4}, "agreement": "The 6 values agree on its sign. They span 42 kJ/mol, or 12% of ωB97M-V's.", "its_parts_kJ_per_mol": {"ωB97M-V electronic energy": 374.8, "spin–orbit shift": -0.8, "PBE0-D3(BJ) zero-point energy": -14.6, "heating to 298 K": 3.0}, "PBE0-D3(BJ)_entropy_at_298_K_J_per_mol_K": 144, "ωB97M-V_Gibbs_energy_at_1_bar_kJ_per_mol": {"298 K": 319, "500 K": 288, "700 K": 257}, "D3(BJ)_dispersion's_part_of_PBE0's_value_kJ_per_mol": 2.8}, "the_broken_bond_in_PBE0-D3(BJ)": {"ligand": "OH", "distances_Å": {"In–O": 1.994}, "bond_order": 0.78, "relaxed_force_constant_N_per_m": 284, "ligand's_intrinsic_charge_e": -0.5, "ligand's_Bader_charge_e": -0.65, "electronic_energy_to_part_the_unrelaxed_fragments_kJ_per_mol": 371, "their_relaxation_afterwards_kJ_per_mol": {"the rest": -23, "the ligand": 0}}, "ceilings_on_the_rate": {"method": "A rough ceiling, as no path was searched: the equilibrium constant, times the rate at which the two products would rejoin if every collision of hard spheres 5 Å across did so, and at most kT/h. A barrier to rejoining, a change of spin or the need to line up makes the real rate lower, perhaps by powers of ten. It's the forward rate alone, in the high-pressure limit, so a small molecule at a reactor's pressure can be far slower, and a surface far faster. The rates aren't checked against measurements, and an error of 10 kJ/mol changes one 8-fold at 300 °C. The methods share their entropies, whose error can be tenfold too, and isn't in the spread.", "200 °C": {"log10_of_the_rate_per_s": {"ωB97M-V": -22.3, "PBE0-D3(BJ)": -19.5, "r²SCAN-D4": -18.0, "ωB97M(2)": -22.7, "CCSD(T)": -22.0}, "spread_across_methods_in_powers_of_ten": 4.7, "in_ωB97M-V": {"set_by": "the products' parting", "ΔH_kJ_per_mol": 362, "log10_of_the_prefactor_of_exp(−ΔH/RT)_per_s": 17.7}}, "300 °C": {"log10_of_the_rate_per_s": {"ωB97M-V": -15.3, "PBE0-D3(BJ)": -13.0, "r²SCAN-D4": -11.7, "ωB97M(2)": -15.6, "CCSD(T)": -15.0}, "spread_across_methods_in_powers_of_ten": 3.9, "in_ωB97M-V": {"set_by": "the products' parting", "ΔH_kJ_per_mol": 362, "log10_of_the_prefactor_of_exp(−ΔH/RT)_per_s": 17.7}}, "400 °C": {"log10_of_the_rate_per_s": {"ωB97M-V": -10.4, "PBE0-D3(BJ)": -8.4, "r²SCAN-D4": -7.3, "ωB97M(2)": -10.6, "CCSD(T)": -10.1}, "spread_across_methods_in_powers_of_ten": 3.3, "in_ωB97M-V": {"set_by": "the products' parting", "ΔH_kJ_per_mol": 361, "log10_of_the_prefactor_of_exp(−ΔH/RT)_per_s": 17.6}}}, "species": [{"species": "In(NMe2)2(OH)", "name": "bis(dimethylamido)(hydroxo)indium", "formula": "C4H13InN2O", "spin": "singlet", "starts_relaxed": {"by the learned potential": 32, "by DFT, until clearly higher": 1}, "in_PBE0-D3(BJ)": {"bonds_to_the_centre": [{"ligand": "NMe2", "count": 1, "distances_Å": {"In–N": 2.002}, "bond_order": 0.9, "relaxed_force_constant_N_per_m": 266, "ligand's_intrinsic_charge_e": -0.33}, {"ligand": "NMe2", "count": 1, "distances_Å": {"In–N": 2.013}, "bond_order": 0.87, "relaxed_force_constant_N_per_m": 250, "ligand's_intrinsic_charge_e": -0.34}, {"ligand": "OH", "count": 1, "distances_Å": {"In–O": 1.994}, "bond_order": 0.78, "relaxed_force_constant_N_per_m": 284, "ligand's_intrinsic_charge_e": -0.5}], "angles_degrees": {"N–In–N": [130], "N–In–O": [111, 119]}, "centre's_charge_e": {"intrinsic": 1.17, "Bader": 1.68}, "dipole_moment_D": 2.03, "highest_filled_level_eV": -5.82, "orbital_gap_eV": 4.7, "zero_point_energy_kJ_per_mol": 459.9, "entropy_at_298_K_J_per_mol_K": 479, "strongest_harmonic_infrared_bands_[cm⁻¹,km/mol]": [[586, 94], [1003, 186], [1242, 138], [2959, 531], [2993, 219]], "atoms_Å": "In 0.000 0.000 0.000; C -1.995 0.212 2.230; N -1.821 0.237 0.799; C -3.062 0.140 0.081; H -2.619 1.053 2.563; H -1.034 0.287 2.742; H -2.487 -0.711 2.573; H -3.600 -0.797 0.293; H -2.905 0.191 -0.998; H -3.737 0.965 0.350; C -0.354 -0.185 -3.030; N 0.561 -0.009 -1.933; C 1.929 -0.238 -2.315; H -0.110 0.500 -3.855; H -0.334 -1.205 -3.444; H -1.382 0.027 -2.729; H 2.232 0.452 -3.116; H 2.608 -0.075 -1.475; H 2.103 -1.260 -2.688; O 1.411 0.014 1.409; H 2.303 -0.067 1.072"}}, {"species": "In(NMe2)2", "name": "bis(dimethylamido)indium", "formula": "C4H12InN2", "spin": "doublet", "⟨S²⟩_in_ωB97M-V": 0.765, "starts_relaxed": {"by the learned potential": 32, "by DFT, until clearly higher": 1}, "in_PBE0-D3(BJ)": {"bonds_to_the_centre": [{"ligand": "NMe2", "count": 2, "distances_Å": {"In–N": 2.11}, "bond_order": 0.89, "relaxed_force_constant_N_per_m": 100, "ligand's_intrinsic_charge_e": -0.27}], "angles_degrees": {"N–In–N": [103]}, "centre's_charge_e": {"intrinsic": 0.55, "Bader": 0.89}, "centre's_intrinsic_spin_population": 0.42, "dipole_moment_D": 0.01, "highest_filled_level_eV": -5.43, "orbital_gap_eV": 2.42, "zero_point_energy_kJ_per_mol": 422.8, "entropy_at_298_K_J_per_mol_K": 440, "strongest_harmonic_infrared_bands_[cm⁻¹,km/mol]": [[967, 51], [1119, 113], [1444, 134], [2954, 794], [2990, 161]], "atoms_Å": "In 0.000 0.000 0.000; C 2.932 1.021 -0.146; N 1.710 1.076 0.610; C 1.530 2.359 1.241; H 3.005 1.802 -0.919; H 3.795 1.158 0.523; H 3.045 0.052 -0.637; H 0.587 2.391 1.792; H 1.542 3.202 0.532; H 2.345 2.541 1.958; C -0.682 -0.234 2.989; N -1.245 0.083 1.700; C -2.635 -0.278 1.624; H -1.192 0.344 3.774; H -0.785 -1.295 3.263; H 0.379 0.024 3.021; H -3.215 0.298 2.361; H -2.824 -1.342 1.836; H -3.043 -0.056 0.636"}}, {"species": "OH", "name": "hydroxyl radical", "formula": "HO", "smiles": "[OH]", "spin": "doublet", "⟨S²⟩_in_ωB97M-V": 0.753}], "notes_on_the_results": {"doubts": ["Our DFT code warned of In(NMe2)2 in CCSD(T) (large singles), so that method's value is less sure."]}, "run_times": ["search over shapes, conformers and spins, with the learned potential OrbMol-v2, 3 runs (2 to 21 atoms): 14 to 157 s each on 4 vCPUs (AMD EPYC, Intel Xeon).", "PBE0-D3(BJ) relaxations and vibrations, in our DFT code, 2 runs (19 to 21 atoms): 326 to 349 s each on 8 vCPUs (AMD EPYC).", "single points in four functionals, with PBE0's charges and bond orders, in our DFT code, 2 runs (19 to 21 atoms): 111 to 161 s each on 8 vCPUs (AMD EPYC).", "PBE0-D3(BJ) relaxations and vibrations, in our DFT code (2 atoms): 5 s on 4 vCPUs (AMD EPYC).", "single points in four functionals, with PBE0's charges and bond orders, in our DFT code (2 atoms): 8 s on 4 vCPUs (AMD EPYC).", "PBE0 single points without and with spin–orbit coupling, in our DFT code, 2 runs (19 to 21 atoms): 18 to 69 s each on 8 vCPUs (AMD EPYC).", "CCSD(T) in a triple-zeta basis, and MP2 in a quadruple-zeta one, in our DFT code, 2 runs (19 to 21 atoms): 225 to 1,961 s each on 32 vCPUs (AMD EPYC).", "CCSD(T) in a triple-zeta basis, and MP2 in a quadruple-zeta one, in our DFT code, in which at least one calculation stopped for want of memory (19 atoms): 329 s on 16 vCPUs (AMD EPYC).", "PBE0 single points without and with spin–orbit coupling, in our DFT code (2 atoms): 4 s on 4 vCPUs (AMD EPYC).", "CCSD(T) in a triple-zeta basis, and MP2 in a quadruple-zeta one, in our DFT code (2 atoms): 3 s on 4 vCPUs (AMD EPYC).", "PBE0-D3(BJ) single points of the two unrelaxed fragments, in our DFT code (19 atoms): 15 s on 8 vCPUs (AMD EPYC)."]}